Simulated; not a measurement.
{"formula": "Cs2Hg2NiBr8", "space_group": "C2/m", "property": "orbital make-up of the electronic states", "method": {"name": "r²SCAN+U+rVV10 (U = 2.4 eV on Ni), with Löwdin's projections of the states", "program": "our DFT code", "known_error": "In our tests on eleven compounds of Cr to Ni, VASP's U, which acts on other orbitals than our DFT code's, gave the d states 1 to 9 points more of the valence edge, in one made the lowest empty state another band's, and moved the d states' centre up by up to 0.4 eV and the anion's p down by up to 0.6 in the five where those were compared, while another choice of orbitals often changes a share by 10 to 60% of itself."}, "notes": ["Our DFT code projects the states on free atoms' orbitals, made orthogonal by Löwdin's method, and our own script averages over energy, so counts and shares are approximate.", "A shell's centre is the mean energy of the middle 80% of its filled states, over all its element's atoms, and its marks are the means around their 10% and 90% points. Its count includes its share of the bonds, so a formally empty shell has one too.", "Energies are from the valence-band top, and states are counted down to −12 eV, or −17 for Cs 5p, Hg 5d and Br 4p. A shell may have gaps between its marks, so its centre is a mean and needn't be a level. Weight in a distant band can pull a mark far out, and the centre too.", "The U lowers the filled states of the shell that it acts on and raises the empty ones, so these figures depend on its size.", "The shares of the highest filled and the lowest empty state are means over any states that are degenerate with them. Those within 0.3 eV can differ, since a flatter band nearby can outweigh that state.", "The rest of the states lies in shells that aren't named, such as most elements' outer s, or in no orbital, as between the atoms. Most metals' empty p shells aren't projected on, so their neighbours' counts and shares take in part of that weight.", "The empty d shell of Cs isn't projected on, so the other atoms' shares take in part of that weight.", "These states are calculated without spin–orbit coupling, which would split Br 4p, Cs 5p and Hg 5d.", "The remaining notes are on the crystal's structure and ground state.", "In our tests on five chlorides and bromides, the gap in r²SCAN with a U was up to 1.5 eV too narrow.", "r²SCAN+U+rVV10 can choose the wrong magnetic order, or give one to a crystal that really has none."], "structure": {"cell": {"a": 12.358, "b": 7.45, "c": 9.814, "beta": 107.48}, "sites": [["Cs", "4i", 0.4063, 0, 0.185], ["Hg", "4i", 0.135, 0, 0.3741], ["Ni", "2a", 0, 0, 0], ["Br", "4i", 0.0764, 0, 0.7249], ["Br", "4i", 0.3367, 0, 0.5181], ["Br", "8j", 0.1381, 0.2344, 0.1266]], "relaxed_in": "r²SCAN+U+rVV10 (U = 2.4 eV on Ni)", "starting_structure": "a calculated one, made by putting other elements into a structure from the Materials Project or the Crystallography Open Database and relaxing it with the learned potential PET-OMat"}, "values": {"filled_shells": {"Cs 5p": {"electrons_per_atom": 6.0, "centre_eV": -6.77, "lower_mark_eV": -6.9, "upper_mark_eV": -6.3}, "Hg 5d": {"electrons_per_atom": 9.9, "centre_eV": -6.12, "lower_mark_eV": -6.8, "upper_mark_eV": -5.1}, "Ni 3d": {"electrons_per_atom": 8.3, "centre_eV": -3.74, "lower_mark_eV": -5.3, "upper_mark_eV": -1.9}, "Br 4p": {"electrons_per_atom": 5.6, "centre_eV": -1.72, "lower_mark_eV": -3.9, "upper_mark_eV": -0.6}}, "shares_within_0.3_eV_of_the_valence_band_top_percent": {"Br 4p": 89, "Ni 3d": 10, "the rest": 1}, "shares_within_0.3_eV_of_the_conduction_band_bottom_percent": {"Ni 3d": 85, "Br 4p": 7, "the rest": 7}, "shares_of_the_highest_filled_state_percent": {"Br 4p": 89, "Ni 3d": 9, "the rest": 1}, "shares_of_the_lowest_empty_state_percent": {"Ni 3d": 76, "Br 4p": 10, "Hg 5d": 1, "the rest": 13}}, "ground_state": {"method": "r²SCAN+U+rVV10", "program": "our DFT code", "energy_above_hull_meV_per_atom": 49, "magnetic_order": "antiferromagnetic"}, "notes_on_the_results": {"notes": ["The highest energy at which Cs 5p holds most of the states is −6.51 eV, and the next band begins 0.20 eV above that."]}, "run_times": {"this_property": ["Our DFT code, r²SCAN+U+rVV10 single point with density of states (26 atoms, 36 k-points, 240-point k-mesh for the density of states, spin-polarised): 4.8 min on 16 vCPUs (Intel Xeon)."]}}